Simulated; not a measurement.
{"formula": "CeCr2Si2C", "space_group": "P4/mmm", "property": "surface energy and work function", "of": {"face": "(1 0 1)", "terminations": ["CrC, with Si at 0.70 Å beneath it as cut", "Si, with CeCr at 0.90 Å beneath it as cut"]}, "method": {"name": "r²SCAN on a slab", "program": "dft"}, "notes": ["The cut breaks 15.0 Ce–Cr (3.36 Å), 15.0 Ce–Si (3.05 Å), 7.5 Cr–Cr (2.81 Å), 7.5 Cr–Si (2.50 Å), 3.7 Ce–C (2.70 Å), 3.7 Cr–C (1.99 Å) and 3.7 Si–Si (2.38 Å) bonds per nm², for the two new faces together.", "The slab's two sides differ, so its energy and stress are their means, and any pair of numbers is in the order of the terminations.", "The slab is bare and stoichiometric. A learned potential (PET-OMat) chose its cut and starting positions, from which r²SCAN relaxed it, with its middle held.", "The remaining notes are on the crystal's structure and ground state.", "r²SCAN leaves the 4f electron of trivalent Ce at the Fermi level, which can make an insulator a metal. A partly filled 4f shell has several states in r²SCAN, and a calculation can end in one that is up to 0.1 eV per atom above the lowest.", "r²SCAN can give a metal moments that are too large, or that the real one lacks, and can choose the wrong order."], "caution": "Some of these results are doubtful; see the notes after them.", "values": {"mean_surface_energy_J_per_m2": null, "work_function_eV": null}, "structure": {"cell": {"a": 3.979, "c": 5.407}, "sites": [["Ce", "1a", 0, 0, 0], ["Cr", "2e", 0, 0.5, 0.5], ["Si", "2h", 0.5, 0.5, 0.2199], ["C", "1b", 0, 0, 0.5]], "relaxed_in": "r²SCAN", "starting_structure": "a measured one from the Crystallography Open Database", "slab": {"atoms": 24, "thickness_A": 12.8, "surface_cell": {"a": 3.98, "b": 6.71, "gamma": 90.0}}}, "ground_state": {"method": "r²SCAN", "program": "dft", "energy_above_hull_meV_per_atom": 0, "magnetic_order": "ferromagnetic"}, "notes_on_the_results": {"notes": ["Those differ slightly, which adds to the error of any difference between the runs, and can by itself fail a check.", "The slab, or the cell that it's set against, may not have kept the crystal's state of spins and orbitals. So its figures are unreliable, and none is given as a value."], "on_the_method": {"known_error": "None applies, since it gives no value."}}, "run_times": {"this_property": ["The learned potential PET-OMat, first guess at the structure, which DFT may not use (6 atoms): 12 s on 4 vCPUs (AMD EPYC).", "The learned potential PET-OMat, screening and relaxations of candidate slabs, 3 runs (at most 96 atoms): from 29 s (1 face) to 3.0 min (12 faces) on 16 vCPUs, summing to 4.1 min.", "r²SCAN relaxation in a fixed cell, 2 runs (spin-polarised, cell with vacuum): 21 min (12 atoms, 100 k-points, 5 steps) and 29 min (24 atoms, 50 k-points, 6 steps) on 4 vCPUs (Intel Xeon).", "r²SCAN relaxation in a fixed cell (18 atoms, 70 k-points, spin-polarised, cell with vacuum, 6 steps): 9.2 min on 16 vCPUs (Intel Xeon).", "r²SCAN single point, with its SCF unconverged (12 atoms, 196 k-points, spin-polarised, cell with vacuum): 45 min on 4 vCPUs (Intel Xeon Platinum 8488C).", "r²SCAN single point, with its SCF unconverged (24 atoms, 126 k-points, spin-polarised, cell with vacuum): 17 min on 16 vCPUs (Intel Xeon).", "r²SCAN single point, 2 runs (spin-polarised, cell with vacuum): 43 s (12 atoms, 196 k-points) and 2.2 min (24 atoms, 98 k-points) on one H100 GPU.", "r²SCAN single point (18 atoms, 140 k-points, spin-polarised, cell with vacuum): 6.1 min on 16 vCPUs (Intel Xeon).", "r²SCAN single point (24 atoms, 126 k-points, spin-polarised, cell with vacuum): 30 min on 32 vCPUs (Intel Xeon).", "r²SCAN single point, 3 runs (spin-polarised): from 28 s (6 atoms, 2,352 k-points) to 2.4 min (12 atoms, 1,470 k-points) on 4 vCPUs, summing to 3.7 min.", "r²SCAN single point, 3 runs (spin-polarised): from 16 s (6 atoms, 2,380 k-points) to 3.7 min (48 atoms, 70 k-points, cell with vacuum) on 16 vCPUs (Intel Xeon), summing to 4.5 min.", "r²SCAN relaxation in a fixed cell, 2 runs (spin-polarised, cell with vacuum): 2.7 min (24 atoms, 60 k-points, 5 steps) and 4.6 min (48 atoms, 30 k-points, 6 steps) on 16 vCPUs (Intel Xeon).", "Together these used 36 vCPU-hours and 2.9 min of an H100.", "These runs were for 5 cuts of its faces together."]}}